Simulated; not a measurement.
{"formula": "Cu", "space_group": "Fm-3m", "property": "the elastic constants, and the bulk, shear and Young's moduli", "method": {"name": "small strains, starting from the crystal as relaxed in r²SCAN+D4", "program": "our DFT code", "run_in": "r²SCAN+D4", "as_run": ["Our DFT code strained the relaxed crystal, in r²SCAN+D4."], "in_general": "The cell is strained slightly along each independent direction, its atoms are relaxed, and the elastic constants are read from the stresses, in the ground state's own method and magnetic order. The moduli are Hill's means for a dense polycrystal at 0 K. They say how a perfect crystal gives at first, and nothing of when it yields or breaks. Our DFT code, VASP or ABINIT gives the forces and stresses, and our own scripts fit the constants to them. Outside our DFT code they also relax the atoms, and they correct VASP's stress for its cutoff."}, "notes": ["Our DFT code strained the relaxed crystal, in r²SCAN+D4."], "caution": "Some of these results are doubtful; see the notes after them.", "values": {"bulk_modulus_in_GPa": 172, "shear_modulus_in_GPa": 61, "Young's_modulus_in_GPa": 163}, "structure": {"cell": {"a": 3.56}, "sites": [["Cu", "4a", 0, 0, 0]], "relaxed_in": "r²SCAN+D4", "starting_structure": "a measured one from the Crystallography Open Database"}, "notes_on_the_results": {"notes": ["Elastic constants in GPa (atoms relaxed under strains of about 2%): C₁₁ = 212, C₁₂ = 152, C₄₄ = 96.8.", "A polycrystal, by Hill's mean: bulk modulus 172 GPa, shear modulus 60.6 GPa, Young's modulus 163 GPa, Poisson's ratio 0.34. The crystal is so anisotropic that the mean is only a rough guide, since Reuss's and Voigt's bounds put the shear modulus between 51.1 and 70.0 GPa.", "A scan of these strained cells with the program dftd4 found no sharp step in D4."]}, "run_times": {"this_calculation": ["Our DFT code, r²SCAN+D4 relaxation in a fixed cell for the elastic constants, 2 runs (1 atom, 32×32×32 k-mesh, 1 step): 6 to 12 s each on 16 vCPUs (AMD EPYC).", "Our DFT code, r²SCAN+D4 relaxation in a fixed cell for the elastic constants (1 atom, 32×32×32 k-mesh, 1 step): 3 s on 4 vCPUs (AMD EPYC).", "dftd4, D4 dispersion coefficients under strain (1 atom): 1 s on 4 vCPUs (Intel Xeon).", "Together these used 5.1 vCPU-minutes."]}}